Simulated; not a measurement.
{"series": "on several surfaces: AlMe₂(OiPr) monomer dissociates at its bond to Me", "what_changes": "the surface", "about": "These values are gathered from the members' own records, and the series may have further members that aren't given here. A pair of members is compared in the methods that have both. The methods disagree on it if two put it in opposite orders, each by more than any stated margin, and it's otherwise too close to tell if one is within that margin. Signs are counted likewise. A percentage is null where the mean size is within the margin. Agreement between methods doesn't show that they're right.", "quantities": [{"quantity": "the barrier from the lowest earlier minimum on the surface to the saddle, in eV", "methods_and_checks": [{"for": ["bare Al(111)", "bare Cu(111)", "bare Ir(111)", "bare Mo(110)", "bare Pt(111)", "bare Rh(111)", "bare Ru(0001)", "bare Ta(110)", "bare TiN(100)", "bare W(110)", "bare cubic TaN(100), distorted"], "about": "Plane-wave PAW DFT on slabs in the DFT code, with no zero-point terms. A learned potential proposed the structures, r²SCAN+rVV10 converged them, and any other method is a single point on those. This sort of step missed our check against measurements. Against 10 barriers from the gas to the dissociation of H₂, CH₄ and NH₃ on elemental metals, derived from experiments, r²SCAN+rVV10 was off by 0.34 eV on average (55% of their mean size), and too low in 9. Of 24 differences over 0.3 eV between those cases, r²SCAN+rVV10 had the right sign in 24, and was off by 0.26 eV (35%) on average. Most of the references are for a rigid face, where ours relaxes. That of H₂ on Ru is on the way in from the gas, where ours is a later saddle. No precursor was checked. RPBE has no dispersion term, so can put a state that dispersion binds, as it does a large adsorbed molecule, far too high. The methods' agreement is therefore also counted without it."}, {"for": ["bare Co(0001)"], "about": "Plane-wave PAW DFT on slabs in the DFT code, with no zero-point terms. A learned potential proposed the structures, r²SCAN+rVV10 converged them, and any other method is a single point on those. This sort of step missed our check against measurements. Against 10 barriers from the gas to the dissociation of H₂, CH₄ and NH₃ on elemental metals, derived from experiments, r²SCAN+rVV10 was off by 0.34 eV on average (55% of their mean size), and too low in 9. Of 24 differences over 0.3 eV between those cases, r²SCAN+rVV10 had the right sign in 24, and was off by 0.26 eV (35%) on average. Most of the references are for a rigid face, where ours relaxes. That of H₂ on Ru is on the way in from the gas, where ours is a later saddle. No precursor was checked. The methods' agreement is therefore also counted without them."}, {"for": ["bare Ge(100), with buckled dimers (p(2×2))", "bare Si(100), with buckled dimers (p(2×2))", "bare wurtzite ZnO(10-10)", "bare β-Si₃N₄(0001)"], "about": "Plane-wave PAW DFT on slabs in the DFT code, with no zero-point terms. A learned potential proposed the structures, r²SCAN+rVV10 converged them, and any other method is a single point on those. This sort of step missed our check against measurements. Against 2 measured activation energies of water's and methanol's sticking on Si(001), with zero-point terms added, r²SCAN+rVV10 was off by 0.45 eV on average (123% of their mean size), and too low in each. On the same structures the error was 0.27 eV (74%) in HSE06-D3(BJ), 0.33 eV (92%) in rev-vdW-DF2, 0.15 eV (40%) in RPBE. An apparent activation energy of sticking is only a rough measure of the saddle's energy from the gas. No precursor was checked. RPBE has no dispersion term, so can put a state that dispersion binds, as it does a large adsorbed molecule, far too high. The methods' agreement is therefore also counted without it."}], "members": [{"member": "bare Al(111)", "r²SCAN+rVV10": 0.65, "rev-vdW-DF2": 0.58, "RPBE": 0.64}, {"member": "bare Co(0001)", "note": "Only a later part of the step has a saddle."}, {"member": "bare Cu(111)", "r²SCAN+rVV10": 0.32, "rev-vdW-DF2": 0.4, "RPBE": 0.48}, {"member": "bare Ge(100), with buckled dimers (p(2×2))", "note": "A path with no barrier was found."}, {"member": "bare Ir(111)", "r²SCAN+rVV10": 0.05, "rev-vdW-DF2": 0.05, "RPBE": 0.08}, {"member": "bare Mo(110)", "note": "Its own record lists a doubt. Its path starts with one bond already parted, for which no saddle was located.", "r²SCAN+rVV10": 0.09, "rev-vdW-DF2": 0.07, "RPBE": 0.05}, {"member": "bare Pt(111)", "note": "Its own record lists a doubt. Its path starts with one bond already parted, for which no saddle was located.", "r²SCAN+rVV10": 0.06, "rev-vdW-DF2": 0.02, "RPBE": 0.0}, {"member": "bare Rh(111)", "note": "A path with no barrier was found."}, {"member": "bare Ru(0001)", "note": "A path with no barrier was found."}, {"member": "bare Si(100), with buckled dimers (p(2×2))", "note": "A path with no barrier was found."}, {"member": "bare Ta(110)", "note": "Its own record lists a doubt. Its saddle is very loose, or another motion's.", "r²SCAN+rVV10": 0.07, "rev-vdW-DF2": 0.08, "RPBE": 0.11}, {"member": "bare TiN(100)", "note": "Its own record lists a doubt. The program warned of one of its states in rev-vdW-DF2 and RPBE.", "r²SCAN+rVV10": 2.01, "rev-vdW-DF2": 1.9, "RPBE": 1.8}, {"member": "bare W(110)", "note": "A path with no barrier was found."}, {"member": "bare cubic TaN(100), distorted", "note": "No path was found."}, {"member": "bare wurtzite ZnO(10-10)", "r²SCAN+rVV10": 0.23, "HSE06-D3(BJ)": 0.32, "rev-vdW-DF2": 0.16, "RPBE": 0.16, "ωB97M-V": 0.22}, {"member": "bare β-Si₃N₄(0001)", "note": "A path with no barrier was found."}], "agreement": {"margin": 0.03, "all methods but RPBE": {"on_each_member's_sign": {"agree": 7, "disagree": 0, "too_close_to_tell": 1}, "on_each_pair's_order": {"agree": 22, "disagree": 0, "too_close_to_tell": 6}}, "all methods": {"on_each_member's_sign": {"agree": 7, "disagree": 0, "too_close_to_tell": 1}, "on_each_pair's_order": {"agree": 22, "disagree": 0, "too_close_to_tell": 6}}, "rev-vdW-DF2 against r²SCAN+rVV10": {"on_each_member's_sign": {"agree": 7, "disagree": 0, "too_close_to_tell": 1}, "on_each_pair's_order": {"agree": 22, "disagree": 0, "too_close_to_tell": 6}, "mean_difference": -0.0275, "mean_absolute_difference_as_percent_of_the_mean_size": 11.5, "mean_absolute_difference_in_changes_between_members_as_percent_of_their_mean_size": 11.2}, "RPBE against r²SCAN+rVV10": {"on_each_member's_sign": {"agree": 7, "disagree": 0, "too_close_to_tell": 1}, "on_each_pair's_order": {"agree": 22, "disagree": 0, "too_close_to_tell": 6}, "mean_difference": -0.02, "mean_absolute_difference_as_percent_of_the_mean_size": 17.8, "mean_absolute_difference_in_changes_between_members_as_percent_of_their_mean_size": 19.6}}}, {"quantity": "the largest rise on the whole way from the reactants to the products, any desorption included, in eV", "methods_and_checks": [{"for": ["bare Al(111)", "bare Cu(111)", "bare Ir(111)", "bare Mo(110)", "bare Pt(111)", "bare Rh(111)", "bare Ru(0001)", "bare Ta(110)", "bare TiN(100)", "bare W(110)", "bare cubic TaN(100), distorted"], "about": "Plane-wave PAW DFT on slabs in the DFT code, with no zero-point terms. A learned potential proposed the structures, r²SCAN+rVV10 converged them, and any other method is a single point on those. This sort of step missed our check against measurements. Against 10 barriers from the gas to the dissociation of H₂, CH₄ and NH₃ on elemental metals, derived from experiments, r²SCAN+rVV10 was off by 0.34 eV on average (55% of their mean size), and too low in 9. Of 24 differences over 0.3 eV between those cases, r²SCAN+rVV10 had the right sign in 24, and was off by 0.26 eV (35%) on average. Most of the references are for a rigid face, where ours relaxes. That of H₂ on Ru is on the way in from the gas, where ours is a later saddle. No precursor was checked. RPBE has no dispersion term, so can put a state that dispersion binds, as it does a large adsorbed molecule, far too high. The methods' agreement is therefore also counted without it."}, {"for": ["bare Co(0001)"], "about": "Plane-wave PAW DFT on slabs in the DFT code, with no zero-point terms. A learned potential proposed the structures, r²SCAN+rVV10 converged them, and any other method is a single point on those. This sort of step missed our check against measurements. Against 10 barriers from the gas to the dissociation of H₂, CH₄ and NH₃ on elemental metals, derived from experiments, r²SCAN+rVV10 was off by 0.34 eV on average (55% of their mean size), and too low in 9. Of 24 differences over 0.3 eV between those cases, r²SCAN+rVV10 had the right sign in 24, and was off by 0.26 eV (35%) on average. Most of the references are for a rigid face, where ours relaxes. That of H₂ on Ru is on the way in from the gas, where ours is a later saddle. No precursor was checked. The methods' agreement is therefore also counted without them."}, {"for": ["bare Ge(100), with buckled dimers (p(2×2))", "bare Si(100), with buckled dimers (p(2×2))", "bare wurtzite ZnO(10-10)", "bare β-Si₃N₄(0001)"], "about": "Plane-wave PAW DFT on slabs in the DFT code, with no zero-point terms. A learned potential proposed the structures, r²SCAN+rVV10 converged them, and any other method is a single point on those. This sort of step missed our check against measurements. Against 2 measured activation energies of water's and methanol's sticking on Si(001), with zero-point terms added, r²SCAN+rVV10 was off by 0.45 eV on average (123% of their mean size), and too low in each. On the same structures the error was 0.27 eV (74%) in HSE06-D3(BJ), 0.33 eV (92%) in rev-vdW-DF2, 0.15 eV (40%) in RPBE. An apparent activation energy of sticking is only a rough measure of the saddle's energy from the gas. No precursor was checked. RPBE has no dispersion term, so can put a state that dispersion binds, as it does a large adsorbed molecule, far too high. The methods' agreement is therefore also counted without it."}], "members": [{"member": "bare Al(111)", "r²SCAN+rVV10": 0.65, "rev-vdW-DF2": 0.58, "RPBE": 0.64}, {"member": "bare Co(0001)", "note": "Only a later part of the step has a saddle."}, {"member": "bare Cu(111)", "r²SCAN+rVV10": 0.32, "rev-vdW-DF2": 0.4, "RPBE": 0.83}, {"member": "bare Ge(100), with buckled dimers (p(2×2))", "note": "A path with no barrier was found. The rise from the adsorbed complex is unknown."}, {"member": "bare Ir(111)", "r²SCAN+rVV10": 0.05, "rev-vdW-DF2": 0.05, "RPBE": 0.08}, {"member": "bare Mo(110)", "note": "Its own record lists a doubt. Its path starts with one bond already parted, for which no saddle was located.", "r²SCAN+rVV10": 0.09, "rev-vdW-DF2": 0.07, "RPBE": 0.05}, {"member": "bare Pt(111)", "note": "Its own record lists a doubt. Its path starts with one bond already parted, for which no saddle was located.", "r²SCAN+rVV10": 0.06, "rev-vdW-DF2": 0.02, "RPBE": 0.0}, {"member": "bare Rh(111)", "note": "No saddle was found. Its own record lists a doubt. Its path starts with one bond already parted, for which no saddle was located.", "r²SCAN+rVV10": 0.0}, {"member": "bare Ru(0001)", "note": "No saddle was found.", "r²SCAN+rVV10": 0.0}, {"member": "bare Si(100), with buckled dimers (p(2×2))", "note": "A path with no barrier was found. The rise from the adsorbed complex is unknown."}, {"member": "bare Ta(110)", "note": "Its own record lists a doubt. Its saddle is very loose, or another motion's.", "r²SCAN+rVV10": 0.07, "rev-vdW-DF2": 0.08, "RPBE": 0.11}, {"member": "bare TiN(100)", "note": "Its own record lists a doubt. The program warned of one of its states in rev-vdW-DF2 and RPBE.", "r²SCAN+rVV10": 2.01, "rev-vdW-DF2": 1.9, "RPBE": 1.8}, {"member": "bare W(110)", "note": "A path with no barrier was found. The rise from the adsorbed complex is unknown."}, {"member": "bare cubic TaN(100), distorted", "note": "No path was found."}, {"member": "bare wurtzite ZnO(10-10)", "r²SCAN+rVV10": 0.23, "HSE06-D3(BJ)": 0.32, "rev-vdW-DF2": 0.16, "RPBE": 0.16, "ωB97M-V": 0.22}, {"member": "bare β-Si₃N₄(0001)", "note": "A path with no barrier was found. The rise from the adsorbed complex is unknown."}], "agreement": {"margin": 0.03, "all methods but RPBE": {"on_each_member's_sign": {"agree": 7, "disagree": 0, "too_close_to_tell": 1}, "on_each_pair's_order": {"agree": 22, "disagree": 0, "too_close_to_tell": 6}}, "all methods": {"on_each_member's_sign": {"agree": 7, "disagree": 0, "too_close_to_tell": 1}, "on_each_pair's_order": {"agree": 21, "disagree": 1, "too_close_to_tell": 6}}, "rev-vdW-DF2 against r²SCAN+rVV10": {"on_each_member's_sign": {"agree": 7, "disagree": 0, "too_close_to_tell": 1}, "on_each_pair's_order": {"agree": 22, "disagree": 0, "too_close_to_tell": 6}, "mean_difference": -0.0275, "mean_absolute_difference_as_percent_of_the_mean_size": 11.5, "mean_absolute_difference_in_changes_between_members_as_percent_of_their_mean_size": 11.2}, "RPBE against r²SCAN+rVV10": {"on_each_member's_sign": {"agree": 7, "disagree": 0, "too_close_to_tell": 1}, "on_each_pair's_order": {"agree": 21, "disagree": 1, "too_close_to_tell": 6}, "mean_difference": 0.0238, "mean_absolute_difference_as_percent_of_the_mean_size": 27.9, "mean_absolute_difference_in_changes_between_members_as_percent_of_their_mean_size": 33.5}}}, {"quantity": "the saddle's energy from the gas, in eV", "methods_and_checks": [{"for": ["bare Al(111)", "bare Cu(111)", "bare Ir(111)", "bare Mo(110)", "bare Pt(111)", "bare Rh(111)", "bare Ru(0001)", "bare Ta(110)", "bare TiN(100)", "bare W(110)", "bare cubic TaN(100), distorted"], "about": "Plane-wave PAW DFT on slabs in the DFT code, with no zero-point terms. A learned potential proposed the structures, r²SCAN+rVV10 converged them, and any other method is a single point on those. This sort of step missed our check against measurements. Against 10 barriers from the gas to the dissociation of H₂, CH₄ and NH₃ on elemental metals, derived from experiments, r²SCAN+rVV10 was off by 0.34 eV on average (55% of their mean size), and too low in 9. Of 24 differences over 0.3 eV between those cases, r²SCAN+rVV10 had the right sign in 24, and was off by 0.26 eV (35%) on average. Most of the references are for a rigid face, where ours relaxes. That of H₂ on Ru is on the way in from the gas, where ours is a later saddle. No precursor was checked. RPBE has no dispersion term, so can put a state that dispersion binds, as it does a large adsorbed molecule, far too high. The methods' agreement is therefore also counted without it."}, {"for": ["bare Co(0001)"], "about": "Plane-wave PAW DFT on slabs in the DFT code, with no zero-point terms. A learned potential proposed the structures, r²SCAN+rVV10 converged them, and any other method is a single point on those. This sort of step missed our check against measurements. Against 10 barriers from the gas to the dissociation of H₂, CH₄ and NH₃ on elemental metals, derived from experiments, r²SCAN+rVV10 was off by 0.34 eV on average (55% of their mean size), and too low in 9. Of 24 differences over 0.3 eV between those cases, r²SCAN+rVV10 had the right sign in 24, and was off by 0.26 eV (35%) on average. Most of the references are for a rigid face, where ours relaxes. That of H₂ on Ru is on the way in from the gas, where ours is a later saddle. No precursor was checked. The methods' agreement is therefore also counted without them."}, {"for": ["bare Ge(100), with buckled dimers (p(2×2))", "bare Si(100), with buckled dimers (p(2×2))", "bare wurtzite ZnO(10-10)", "bare β-Si₃N₄(0001)"], "about": "Plane-wave PAW DFT on slabs in the DFT code, with no zero-point terms. A learned potential proposed the structures, r²SCAN+rVV10 converged them, and any other method is a single point on those. This sort of step missed our check against measurements. Against 2 measured activation energies of water's and methanol's sticking on Si(001), with zero-point terms added, r²SCAN+rVV10 was off by 0.45 eV on average (123% of their mean size), and too low in each. On the same structures the error was 0.27 eV (74%) in HSE06-D3(BJ), 0.33 eV (92%) in rev-vdW-DF2, 0.15 eV (40%) in RPBE. An apparent activation energy of sticking is only a rough measure of the saddle's energy from the gas. No precursor was checked. RPBE has no dispersion term, so can put a state that dispersion binds, as it does a large adsorbed molecule, far too high. The methods' agreement is therefore also counted without it."}], "members": [{"member": "bare Al(111)", "r²SCAN+rVV10": -0.96, "rev-vdW-DF2": -0.94, "RPBE": 0.31}, {"member": "bare Co(0001)", "note": "Only a later part of the step has a saddle."}, {"member": "bare Cu(111)", "r²SCAN+rVV10": -1.24, "rev-vdW-DF2": -0.74, "RPBE": 0.83}, {"member": "bare Ge(100), with buckled dimers (p(2×2))", "note": "A path with no barrier was found."}, {"member": "bare Ir(111)", "r²SCAN+rVV10": -2.87, "rev-vdW-DF2": -2.33, "RPBE": -0.55}, {"member": "bare Mo(110)", "note": "Its own record lists a doubt. Its path starts with one bond already parted, for which no saddle was located.", "r²SCAN+rVV10": -2.96, "rev-vdW-DF2": -2.61, "RPBE": -0.89}, {"member": "bare Pt(111)", "note": "Its own record lists a doubt. Its path starts with one bond already parted, for which no saddle was located.", "r²SCAN+rVV10": -2.84, "rev-vdW-DF2": -2.36, "RPBE": -0.66}, {"member": "bare Rh(111)", "note": "A path with no barrier was found."}, {"member": "bare Ru(0001)", "note": "A path with no barrier was found."}, {"member": "bare Si(100), with buckled dimers (p(2×2))", "note": "A path with no barrier was found."}, {"member": "bare Ta(110)", "note": "Its own record lists a doubt. Its saddle is very loose, or another motion's.", "r²SCAN+rVV10": -2.92, "rev-vdW-DF2": -2.44, "RPBE": -1.14}, {"member": "bare TiN(100)", "note": "Its own record lists a doubt. The program warned of one of its states in rev-vdW-DF2 and RPBE.", "rev-vdW-DF2": -0.54, "RPBE": 1.07}, {"member": "bare W(110)", "note": "A path with no barrier was found."}, {"member": "bare cubic TaN(100), distorted", "note": "No path was found."}, {"member": "bare wurtzite ZnO(10-10)", "r²SCAN+rVV10": -3.02, "HSE06-D3(BJ)": -2.99, "rev-vdW-DF2": -2.64, "RPBE": -1.28, "ωB97M-V": -3.07}, {"member": "bare β-Si₃N₄(0001)", "note": "A path with no barrier was found."}]}, {"quantity": "the adsorption energy, in eV", "methods_and_checks": [{"for": ["bare Al(111)", "bare Cu(111)", "bare Ir(111)", "bare Ta(110)", "bare TiN(100)", "bare W(110)", "bare cubic TaN(100), distorted"], "about": "Plane-wave PAW DFT on slabs in the DFT code, with no zero-point terms. A learned potential proposed the structures, r²SCAN+rVV10 converged them, and any other method is a single point on those. This sort of step missed our check against measurements. Against 10 barriers from the gas to the dissociation of H₂, CH₄ and NH₃ on elemental metals, derived from experiments, r²SCAN+rVV10 was off by 0.34 eV on average (55% of their mean size), and too low in 9. Of 24 differences over 0.3 eV between those cases, r²SCAN+rVV10 had the right sign in 24, and was off by 0.26 eV (35%) on average. Most of the references are for a rigid face, where ours relaxes. That of H₂ on Ru is on the way in from the gas, where ours is a later saddle. No precursor was checked. RPBE has no dispersion term, so can put a state that dispersion binds, as it does a large adsorbed molecule, far too high. The methods' agreement is therefore also counted without it."}, {"for": ["bare Co(0001)"], "about": "Plane-wave PAW DFT on slabs in the DFT code, with no zero-point terms. A learned potential proposed the structures, r²SCAN+rVV10 converged them, and any other method is a single point on those. This sort of step missed our check against measurements. Against 10 barriers from the gas to the dissociation of H₂, CH₄ and NH₃ on elemental metals, derived from experiments, r²SCAN+rVV10 was off by 0.34 eV on average (55% of their mean size), and too low in 9. Of 24 differences over 0.3 eV between those cases, r²SCAN+rVV10 had the right sign in 24, and was off by 0.26 eV (35%) on average. Most of the references are for a rigid face, where ours relaxes. That of H₂ on Ru is on the way in from the gas, where ours is a later saddle. No precursor was checked. The methods' agreement is therefore also counted without them."}, {"for": ["bare Ge(100), with buckled dimers (p(2×2))", "bare Si(100), with buckled dimers (p(2×2))", "bare wurtzite ZnO(10-10)", "bare β-Si₃N₄(0001)"], "about": "Plane-wave PAW DFT on slabs in the DFT code, with no zero-point terms. A learned potential proposed the structures, r²SCAN+rVV10 converged them, and any other method is a single point on those. This sort of step missed our check against measurements. Against 2 measured activation energies of water's and methanol's sticking on Si(001), with zero-point terms added, r²SCAN+rVV10 was off by 0.45 eV on average (123% of their mean size), and too low in each. On the same structures the error was 0.27 eV (74%) in HSE06-D3(BJ), 0.33 eV (92%) in rev-vdW-DF2, 0.15 eV (40%) in RPBE. An apparent activation energy of sticking is only a rough measure of the saddle's energy from the gas. No precursor was checked. RPBE has no dispersion term, so can put a state that dispersion binds, as it does a large adsorbed molecule, far too high. The methods' agreement is therefore also counted without it."}], "members": [{"member": "bare Al(111)", "r²SCAN+rVV10": -1.61, "rev-vdW-DF2": -1.52, "RPBE": -0.33}, {"member": "bare Co(0001)", "note": "Its own record lists a doubt. Its path starts with one bond already parted, for which no saddle was located. Its barrier is out of a deeper well, in which a bond has already changed.", "r²SCAN+rVV10": -1.87, "rev-vdW-DF2": -1.58, "RPBE": -0.07}, {"member": "bare Cu(111)", "r²SCAN+rVV10": -1.56, "rev-vdW-DF2": -1.14, "RPBE": 0.36}, {"member": "bare Ge(100), with buckled dimers (p(2×2))", "r²SCAN+rVV10": -2.06, "HSE06-D3(BJ)": -2.14, "rev-vdW-DF2": -1.65, "RPBE": -0.57}, {"member": "bare Ir(111)", "r²SCAN+rVV10": -2.91, "rev-vdW-DF2": -2.38, "RPBE": -0.63}, {"member": "bare Si(100), with buckled dimers (p(2×2))", "note": "Its own record lists a doubt.", "r²SCAN+rVV10": -2.88, "HSE06-D3(BJ)": -2.98, "rev-vdW-DF2": -2.59, "RPBE": -1.46}, {"member": "bare Ta(110)", "note": "Its own record lists a doubt.", "r²SCAN+rVV10": -2.99, "rev-vdW-DF2": -2.52, "RPBE": -1.25}, {"member": "bare TiN(100)", "note": "Its own record lists a doubt.", "r²SCAN+rVV10": -2.89, "rev-vdW-DF2": -2.44, "RPBE": -0.72}, {"member": "bare W(110)", "r²SCAN+rVV10": -2.99, "rev-vdW-DF2": -2.58, "RPBE": -1.04}, {"member": "bare cubic TaN(100), distorted", "note": "Its own record lists a doubt. The program warned of one of its states in rev-vdW-DF2 and RPBE.", "r²SCAN+rVV10": -3.35, "rev-vdW-DF2": -2.85, "RPBE": -1.21}, {"member": "bare wurtzite ZnO(10-10)", "r²SCAN+rVV10": -3.25, "HSE06-D3(BJ)": -3.31, "rev-vdW-DF2": -2.8, "RPBE": -1.44, "ωB97M-V": -3.29}, {"member": "bare β-Si₃N₄(0001)", "r²SCAN+rVV10": -5.4, "HSE06-D3(BJ)": -5.62, "rev-vdW-DF2": -4.87, "RPBE": -3.27, "ωB97M-V": -5.5}], "agreement": {"margin": 0.03, "rev-vdW-DF2 against r²SCAN+rVV10": {"on_each_member's_sign": {"agree": 12, "disagree": 0}, "on_each_pair's_order": {"agree": 60, "disagree": 1, "too_close_to_tell": 5}, "mean_difference": 0.403, "mean_absolute_difference_as_percent_of_the_mean_size": 14.3, "mean_absolute_difference_in_changes_between_members_as_percent_of_their_mean_size": 12.3}, "HSE06-D3(BJ) against r²SCAN+rVV10": {"on_each_member's_sign": {"agree": 4, "disagree": 0}, "on_each_pair's_order": {"agree": 6, "disagree": 0}, "mean_difference": -0.115, "mean_absolute_difference_as_percent_of_the_mean_size": 3.4, "mean_absolute_difference_in_changes_between_members_as_percent_of_their_mean_size": 4.8}, "ωB97M-V against r²SCAN+rVV10": {"on_each_member's_sign": {"agree": 2, "disagree": 0}, "on_each_pair's_order": {"agree": 1, "disagree": 0}, "mean_difference": -0.07, "mean_absolute_difference_as_percent_of_the_mean_size": 1.6, "mean_absolute_difference_in_changes_between_members_as_percent_of_their_mean_size": 2.8}, "RPBE against r²SCAN+rVV10": {"on_each_member's_sign": {"agree": 11, "disagree": 1}, "on_each_pair's_order": {"agree": 55, "disagree": 6, "too_close_to_tell": 5}, "mean_difference": 1.84, "mean_absolute_difference_as_percent_of_the_mean_size": 65.6, "mean_absolute_difference_in_changes_between_members_as_percent_of_their_mean_size": 34.2}}}, {"quantity": "the reaction energy, in eV", "methods_and_checks": [{"for": ["bare Al(111)", "bare Cu(111)", "bare Ir(111)", "bare Mo(110)", "bare Pt(111)", "bare Rh(111)", "bare Ru(0001)", "bare Ta(110)", "bare TiN(100)", "bare W(110)", "bare cubic TaN(100), distorted"], "about": "Plane-wave PAW DFT on slabs in the DFT code, with no zero-point terms. A learned potential proposed the structures, r²SCAN+rVV10 converged them, and any other method is a single point on those. This sort of step missed our check against measurements. Against 10 barriers from the gas to the dissociation of H₂, CH₄ and NH₃ on elemental metals, derived from experiments, r²SCAN+rVV10 was off by 0.34 eV on average (55% of their mean size), and too low in 9. Of 24 differences over 0.3 eV between those cases, r²SCAN+rVV10 had the right sign in 24, and was off by 0.26 eV (35%) on average. Most of the references are for a rigid face, where ours relaxes. That of H₂ on Ru is on the way in from the gas, where ours is a later saddle. No precursor was checked. RPBE has no dispersion term, so can put a state that dispersion binds, as it does a large adsorbed molecule, far too high. The methods' agreement is therefore also counted without it."}, {"for": ["bare Co(0001)"], "about": "Plane-wave PAW DFT on slabs in the DFT code, with no zero-point terms. A learned potential proposed the structures, r²SCAN+rVV10 converged them, and any other method is a single point on those. This sort of step missed our check against measurements. Against 10 barriers from the gas to the dissociation of H₂, CH₄ and NH₃ on elemental metals, derived from experiments, r²SCAN+rVV10 was off by 0.34 eV on average (55% of their mean size), and too low in 9. Of 24 differences over 0.3 eV between those cases, r²SCAN+rVV10 had the right sign in 24, and was off by 0.26 eV (35%) on average. Most of the references are for a rigid face, where ours relaxes. That of H₂ on Ru is on the way in from the gas, where ours is a later saddle. No precursor was checked. The methods' agreement is therefore also counted without them."}, {"for": ["bare Ge(100), with buckled dimers (p(2×2))", "bare Si(100), with buckled dimers (p(2×2))", "bare wurtzite ZnO(10-10)", "bare β-Si₃N₄(0001)"], "about": "Plane-wave PAW DFT on slabs in the DFT code, with no zero-point terms. A learned potential proposed the structures, r²SCAN+rVV10 converged them, and any other method is a single point on those. This sort of step missed our check against measurements. Against 2 measured activation energies of water's and methanol's sticking on Si(001), with zero-point terms added, r²SCAN+rVV10 was off by 0.45 eV on average (123% of their mean size), and too low in each. On the same structures the error was 0.27 eV (74%) in HSE06-D3(BJ), 0.33 eV (92%) in rev-vdW-DF2, 0.15 eV (40%) in RPBE. An apparent activation energy of sticking is only a rough measure of the saddle's energy from the gas. No precursor was checked. RPBE has no dispersion term, so can put a state that dispersion binds, as it does a large adsorbed molecule, far too high. The methods' agreement is therefore also counted without it."}], "members": [{"member": "bare Al(111)", "r²SCAN+rVV10": -1.25, "rev-vdW-DF2": -1.26, "RPBE": -0.08}, {"member": "bare Co(0001)", "note": "Its own record lists a doubt. Its barrier is out of a deeper well, in which a bond has already changed.", "r²SCAN+rVV10": -2.31, "rev-vdW-DF2": -2.01, "RPBE": -0.33}, {"member": "bare Cu(111)", "r²SCAN+rVV10": -1.48, "rev-vdW-DF2": -0.96, "RPBE": 0.6}, {"member": "bare Ge(100), with buckled dimers (p(2×2))", "r²SCAN+rVV10": -2.41, "HSE06-D3(BJ)": -2.5, "rev-vdW-DF2": -1.88, "RPBE": -0.65}, {"member": "bare Ir(111)", "r²SCAN+rVV10": -3.09, "rev-vdW-DF2": -2.61, "RPBE": -0.92}, {"member": "bare Mo(110)", "note": "Its own record lists a doubt.", "r²SCAN+rVV10": -3.45, "rev-vdW-DF2": -3.05, "RPBE": -1.33}, {"member": "bare Pt(111)", "note": "Its own record lists a doubt.", "r²SCAN+rVV10": -3.25, "rev-vdW-DF2": -2.74, "RPBE": -1.05}, {"member": "bare Rh(111)", "note": "Its own record lists a doubt.", "r²SCAN+rVV10": -2.87, "rev-vdW-DF2": -2.44, "RPBE": -0.54}, {"member": "bare Ru(0001)", "r²SCAN+rVV10": -3.17, "rev-vdW-DF2": -2.72, "RPBE": -0.86}, {"member": "bare Si(100), with buckled dimers (p(2×2))", "note": "Its own record lists a doubt.", "r²SCAN+rVV10": -3.57, "HSE06-D3(BJ)": -3.7, "rev-vdW-DF2": -3.2, "RPBE": -1.89}, {"member": "bare Ta(110)", "note": "Its own record lists a doubt. In RPBE another of its products lies lower.", "r²SCAN+rVV10": -3.84, "rev-vdW-DF2": -3.18, "RPBE": -1.61}, {"member": "bare TiN(100)", "note": "Its own record lists a doubt.", "r²SCAN+rVV10": -1.51, "rev-vdW-DF2": -1.07, "RPBE": 0.53}, {"member": "bare W(110)", "r²SCAN+rVV10": -3.57, "rev-vdW-DF2": -3.07, "RPBE": -1.46}, {"member": "bare cubic TaN(100), distorted", "note": "Its own record lists a doubt. The program warned of one of its states in RPBE.", "r²SCAN+rVV10": -3.04, "rev-vdW-DF2": -2.58, "RPBE": -0.95}, {"member": "bare wurtzite ZnO(10-10)", "r²SCAN+rVV10": -3.65, "HSE06-D3(BJ)": -3.59, "rev-vdW-DF2": -3.3, "RPBE": -1.97, "ωB97M-V": -3.71}, {"member": "bare β-Si₃N₄(0001)", "r²SCAN+rVV10": -6.75, "HSE06-D3(BJ)": -7.0, "rev-vdW-DF2": -6.24, "RPBE": -4.53, "ωB97M-V": -6.92}], "agreement": {"margin": 0.03, "rev-vdW-DF2 against r²SCAN+rVV10": {"on_each_member's_sign": {"agree": 16, "disagree": 0}, "on_each_pair's_order": {"agree": 110, "disagree": 4, "too_close_to_tell": 6}, "mean_difference": 0.431, "mean_absolute_difference_as_percent_of_the_mean_size": 14.1, "mean_absolute_difference_in_changes_between_members_as_percent_of_their_mean_size": 10.9}, "HSE06-D3(BJ) against r²SCAN+rVV10": {"on_each_member's_sign": {"agree": 4, "disagree": 0}, "on_each_pair's_order": {"agree": 5, "disagree": 1}, "mean_difference": -0.103, "mean_absolute_difference_as_percent_of_the_mean_size": 3.2, "mean_absolute_difference_in_changes_between_members_as_percent_of_their_mean_size": 7.4}, "ωB97M-V against r²SCAN+rVV10": {"on_each_member's_sign": {"agree": 2, "disagree": 0}, "on_each_pair's_order": {"agree": 1, "disagree": 0}, "mean_difference": -0.115, "mean_absolute_difference_as_percent_of_the_mean_size": 2.2, "mean_absolute_difference_in_changes_between_members_as_percent_of_their_mean_size": 3.5}, "RPBE against r²SCAN+rVV10": {"on_each_member's_sign": {"agree": 14, "disagree": 2}, "on_each_pair's_order": {"agree": 110, "disagree": 7, "too_close_to_tell": 3}, "mean_difference": 2.01, "mean_absolute_difference_as_percent_of_the_mean_size": 65.4, "mean_absolute_difference_in_changes_between_members_as_percent_of_their_mean_size": 23.9}}}]}